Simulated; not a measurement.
{"formula": "Fe3O2F4", "space_group": "C2", "property": "refractive index and optical absorption", "method": {"name": "r²SCAN+U by independent particles, moved to HSE06's gap, without excitons, local fields, phonons or spin–orbit coupling", "program": "dft", "known_error": "We have no test on magnets, and in our tests on 54 other crystals with direct gaps over 1.2 eV, it missed the refractive index measured below the gap by 3% on average."}, "notes": ["In a magnet one shift for all transitions is crude, and those within an ion's own shell, which colour many such crystals, are missing.", "The onsets share the error of HSE06's gap. In our tests on 44 magnetic insulators of 3d metals, HSE06 missed the measured gap, mostly an edge of absorption, by 0.7 eV on average, and was usually too wide.", "Coordinates of k are in the reciprocal axes of the conventional cell.", "The remaining notes are on the crystal's structure and ground state.", "In our tests on five chlorides and bromides, the gap in r²SCAN with a U was up to 1.5 eV too narrow. We have tested no fluoride, whose gap may be several eV too narrow.", "r²SCAN+U can choose the wrong magnetic order, or give one to a crystal that really has none."], "caution": "Some of these results are doubtful; see the notes after them.", "values": {"refractive_index_at_long_wavelengths": 1.98, "electronic_permittivity": 3.9, "refractive_index_at_589_nm": 1.98, "refractive_index_at_589_nm_by_polarisation": {"at 23° from c": 1.79, "at 47° from a": 1.99, "along b": 2.15}, "birefringence_at_long_wavelengths": 0.417, "birefringence_at_589_nm": 0.363, "abbe_number": null, "onset_of_direct_absorption_at_1_per_μm_eV": 1.34, "onset_above_band_gap_eV": 0.0, "onset_of_direct_absorption_at_10_per_μm_eV": 1.34, "direct_absorption_at_589_nm_per_μm": 0.089, "efficiency_of_an_ideal_solar_cell_0.5_μm_thick_by_direct_absorption_percent": 11.7}, "structure": {"cell": {"a": 9.219, "b": 6.452, "c": 7.547, "beta": 114.46}, "sites": [["Fe", "2a", 0, 0, 0], ["Fe", "2b", 0, 0.0087, 0.5], ["Fe", "4c", 0.1554, 0.5023, 0.1595], ["Fe", "4c", 0.168, 0.4661, 0.6676], ["O", "2a", 0, 0.2938, 0], ["O", "2a", 0, 0.7016, 0], ["O", "4c", 0.1706, 0.172, 0.6661], ["F", "4c", 0.0686, 0.487, 0.3612], ["F", "4c", 0.0893, 0.9858, 0.2956], ["F", "4c", 0.1655, 0.7796, 0.6622], ["F", "4c", 0.2271, 0.9913, 0.0222]], "relaxed_in": "r²SCAN+U (U = 2.5 eV on Fe)", "starting_structure": "a calculated one from the Materials Project"}, "ground_state": {"method": "r²SCAN+U", "program": "dft", "energy_above_hull_meV_per_atom": 36, "magnetic_order": "ferrimagnetic"}, "notes_on_the_results": {"notes": ["Every transition is moved up by 0.53 eV, which makes the least direct gap 1.34 eV, as in HSE06. That is also its band gap.", "The transition across r²SCAN+U's least direct gap, at the zone-boundary point k = (0.5, 0.5, −0.5), is weak: its Kane energy 2|p|²/m is 0.05 eV, as a mean over polarisations. No transition at that point up to 3.0 eV higher has a mean Kane energy of 1 eV. But absorption is strong just above that gap, so the transition across the least direct gap doesn't describe the edge.", "Some polarisation reaches 1 per μm at 1.34 eV, but from 1.79 to 2.76 eV none does, and only at 2.93 eV do they all. The first polarisation lies at 48° from a and the last at 20° from c, 86° apart. In between, the strongest absorption falls back to 0.00 per μm, at 1.55 eV.", "Up to 8 eV, the mean ε₂, smoothed by 0.1 eV, has peaks of 3.3 at 4.1 eV and 2.4 at 6.7 eV.", "Light of 589 nm lies above the direct gap, so the index there is the real part of a complex one, which we haven't tested and which can change fast with the wavelength. The mean index rises by 0.2073 from 656 to 486 nm, for an Abbe number of 4.8, which doesn't count, since the crystal absorbs at or near those wavelengths.", "Sunlight (AM1.5G) offers 35.0 mA/cm² above the band gap of 1.34 eV, of which a film 500 nm thick on a mirror, with no reflection at its front, absorbs 12.5. With only the radiative loss of a perfect absorber with that gap, a film's efficiency would be 11.7%.", "A weaker band lies below the main absorption, and the onset at 1 per μm may be either's."]}, "run_times": {"this_property": ["HSE06 single point with band energies (18 atoms, 45 k-points, bands at 6 k-points, spin-polarised): 88 s on 16 vCPUs (AMD EPYC).", "r²SCAN+U single point with independent-particle optics (18 atoms, 196 k-points, 167 bands, k·p interpolation between the k-points, spin-polarised): 82 s on 16 vCPUs (AMD EPYC).", "r²SCAN+U single point with independent-particle optics (18 atoms, 196 k-points, 1 k-point for the optics, 53 empty bands, spin-polarised): 80 s on 16 vCPUs (AMD EPYC).", "Together these used 67 vCPU-minutes."]}}